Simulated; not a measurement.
{"formula": "Y6IrIn2", "space_group": "Amm2", "property": "magnetic ground state among collinear orders", "method": {"name": "r²SCAN", "program": "dft", "known_error": "On metals with no moment on V to Ni or in an f shell in our tests, it told rightly whether a magnet has a net moment or is an antiferromagnet in 4 of 7, gave moments to 7 of 18 that have no magnetic order, and made weak magnets' moments several times too large. Its competing phases and elements may have used any of our builds. Put on one zero, their energies agreed within 0.13 meV per atom in nine of ten, but about one magnetic run in fifty ended in another state."}, "notes": ["The moments are spins alone, and a site's is that within a sphere whose radius is about 0.4 of its atom's shortest bond.", "A label such as Y1 counts that element's sites, in the structure's order.", "The values with spin–orbit coupling rest on a further run, with no atom moved and the spins started along c. All the others leave it out.", "The polarisation is averaged over about 0.1 eV.", "r²SCAN can give a metal moments that are too large, or that the real one lacks, and can choose the wrong order."], "caution": "Some of these results are doubtful; see the notes after them.", "structure": {"cell": {"a": 3.886, "b": 15.171, "c": 8.57}, "sites": [["Y", "2a", 0, 0, 0], ["Y", "2b", 0.5, 0, 0.3749], ["Y", "4d", 0, 0.1999, 0.4085], ["Y", "4e", 0.5, 0.1227, 0.7274], ["Ir", "2a", 0, 0, 0.6278], ["In", "4e", 0.5, 0.165, 0.108]], "relaxed_in": "r²SCAN", "starting_structure": "a calculated one from the Alexandria database"}, "values": {"magnetic_order": "ferromagnetic", "kind_of_order_is_decided_in_this_method": true, "net_moment_μB_per_formula_unit": 2.21, "magnetisation_T": 0.1, "site_moments_μB": {"Y1": 0.16, "Y2": 0.11, "Y3": 0.26, "Y4": 0.09, "Ir": 0.03, "In": -0.08}, "spin_polarisation_at_fermi_level_percent": 56, "with_spin_orbit": {"sizes_of_spin_moments_μB": {"Y": {"from": 0.1, "to": 0.27}}, "net_spin_moment_μB_per_formula_unit": 2.47}, "without_it_on_the_same_k_points": {"sizes_of_spin_moments_μB": {"Y": {"from": 0.09, "to": 0.26}}, "net_spin_moment_μB_per_formula_unit": 2.28}, "list_of_orders": [{"order": "parallel spins", "energy_meV_per_magnetic_atom": 0}, {"order": "parallel spins (0.2 μB on only 1/4 of the Y)", "energy_meV_per_magnetic_atom": 25}, {"order": "spins opposed in all of the Y3–Y3 pairs at 4.55 Å (0.2 μB on only half of the Y)", "energy_meV_per_magnetic_atom": 47}, {"order": "no moments", "energy_meV_per_magnetic_atom": 80}]}, "ground_state": {"method": "r²SCAN", "program": "dft", "energy_above_hull_meV_per_atom": 44}, "notes_on_the_results": {"notes": ["By their coarse meshes of k-points, the list's energies can be several meV off.", "This is the lowest state found from 11 collinear starts. The list's distances and energies, per magnetic atom, are from rougher runs with fewer k-points, on the structure relaxed from parallel spins. With the two compared states relaxed and with the full k-points, the best other state lies 46 meV per magnetic atom higher. The atoms that count as magnetic here are half of the Y."]}}